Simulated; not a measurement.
{"formula": "Sb3SeBr4Cl3", "space_group": "P3m1", "property": "refractive index and optical absorption", "method": {"name": "r²SCAN+rVV10 by independent particles, moved to HSE06's gap, without excitons, local fields, phonons or spin–orbit coupling", "program": "dft", "known_error": "In our tests on 54 crystals with direct gaps over 1.2 eV, it missed the refractive index measured below the gap by 3% on average, while Abbe numbers were about a quarter too high, and absorption near the edge was often only half the measured."}, "notes": ["Local fields would lower the index and the absorption most for light polarised perpendicular to its layers. In our tests on four layered semiconductors, that index less the one within the layers was 0.2 to 0.6 too high, so a large birefringence may be half the real one, and a small one many times too small or of the wrong sign. If p, d or f levels of Sb form a band edge, spin–orbit coupling mixes them, which can brighten a weak or forbidden transition, though not one that parity forbids, and can shrink the spread between polarisations.", "The onsets share the error of HSE06's gap. In our tests on 31 oxides and halides of Zn, Cd, Ga, In, Ge, Sn or Sb, HSE06's gap was nearly always narrower than the measured one, by 0.55 eV on average.", "The remaining notes are on the crystal's structure and ground state.", "The gap of a halide in r²SCAN+rVV10 is typically 25 to 35% too narrow, by our tests.", "With spin–orbit coupling a gap in r²SCAN+rVV10 is usually too narrow, so it needn't be nearer the real one than the gap without."], "caution": "Some of these results are doubtful; see the notes after them.", "structure": {"cell": {"a": 7.948, "c": 6.275}, "sites": [["Sb", "3d", 0.1617, 0.8383, 0], ["Se", "1a", 0, 0, 0.2565], ["Br", "1b", "1/3", "2/3", 0.7028], ["Br", "3d", 0.5049, 0.4951, 0.2492], ["Cl", "3d", 0.8428, 0.1572, 0.7562]], "relaxed_in": "r²SCAN+rVV10", "starting_structure": "a calculated one from the Open Quantum Materials Database"}, "values": {"refractive_index_at_long_wavelengths": 2.48, "electronic_permittivity": 6.16, "refractive_index_at_589_nm": 2.72, "refractive_index_at_589_nm_by_polarisation": {"across c": 2.77, "along c": 2.61}, "birefringence_at_long_wavelengths": 0.119, "birefringence_at_589_nm": 0.16, "abbe_number": null, "onset_of_direct_absorption_at_1_per_μm_eV": 2.82, "onset_above_band_gap_eV": 0.35, "onset_of_direct_absorption_at_10_per_μm_eV": 2.96, "direct_absorption_at_589_nm_per_μm": 0, "efficiency_of_an_ideal_solar_cell_0.5_μm_thick_by_direct_absorption_percent": 5.9}, "ground_state": {"method": "r²SCAN+rVV10", "program": "dft", "energy_above_hull_meV_per_atom": 58, "magnetic_order": "none"}, "notes_on_the_results": {"notes": ["Every transition is moved up by 0.44 eV, which makes the least direct gap 2.78 eV, as in HSE06. The band gap in HSE06 is 2.47 eV, and without phonons nothing is absorbed between the two.", "The transition across r²SCAN+rVV10's least direct gap, at A, is weak: its Kane energy 2|p|²/m is 0.55 eV, as a mean over polarisations (0.00 across c and 1.6 along c). The first transition at that point whose mean Kane energy is 1 eV or more lies 0.78 eV higher.", "Some polarisation reaches 1 per μm at 2.78 eV, and at 2.88 eV all of them do, a spread of 0.09 eV. By axis, it is first reached at 2.88 eV across c and 2.78 eV along c.", "Up to 10 eV, the mean ε₂, smoothed by 0.1 eV, has a peak of 11 at 5.0 eV.", "The mean index rises by 0.2436 from 656 to 486 nm, for an Abbe number of 7.1, which doesn't count, since with phonons the crystal would absorb some of that light across its indirect gap.", "Sunlight (AM1.5G) offers 6.6 mA/cm² above the band gap of 2.47 eV, of which a film 500 nm thick on a mirror, with no reflection at its front, absorbs 3.0 by direct transitions. With only the radiative loss of a perfect absorber with that gap, a film's efficiency would be 5.9%. With so indirect a gap a real film also absorbs with a phonon's help, as silicon does, and could be far more efficient.", "Spin–orbit coupling, which is left out, narrows the least direct gap by 0.15 eV, and may move the onsets by as much."]}, "run_times": {"this_property": ["HSE06 single point with band energies (11 atoms, 36 k-points, bands at 3 k-points): 57 s on 16 vCPUs (Intel Xeon).", "r²SCAN+rVV10 single point with independent-particle optics (11 atoms, 60 k-points, 115 bands, k·p interpolation between the k-points): 50 s on 4 vCPUs (Intel Xeon).", "r²SCAN+rVV10 single point with independent-particle optics (11 atoms, 60 k-points, 1 k-point for the optics, 22 empty bands): 57 s on 4 vCPUs (Intel Xeon).", "Together these used 22 vCPU-minutes."]}}